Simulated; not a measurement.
{"formula": "Mg2ZnS3", "space_group": "Cc", "property": "point defect", "of": {"defect": "Li on Mg's site", "site": ["Mg", "4a", 0, 0.0836, 0]}, "method": {"name": "HSE06 supercell at one k-point, with the atoms held where r²SCAN left them after a search in PBEsol, and corrected for its size", "program": "VASP 6.6.1, with our DFT code for the band gap and the permittivities, and pydefect 0.10.1 for the correction", "known_error": "Only two deep acceptors' levels were checked, which were 0.06 and 0.13 eV deeper than measured; it binds localised holes less deeply than our study in r²SCAN, by up to 2 eV in the widest gaps."}, "notes": ["This Li has no valence electron left to give once the defect's charge is −1, so at +1 the further holes are on the host's atoms. Only the nearest neighbours are listed, so longer bonds may be left out.", "The remaining notes are on the crystal's structure and ground state.", "The gap in r²SCAN is typically 20 to 30% too narrow, by our tests."], "caution": "Some of these results are doubtful; see the notes after them.", "values": {"host_band_gap_eV": 4.1, "stable_charges": null, "transition_levels": [{"charges": "+1/-1", "above_valence_band_eV": null, "below_conduction_band_eV": null}]}, "structure": {"cell": {"a": 6.821, "b": 11.833, "c": 6.811, "beta": 109.32}, "sites": [["Mg", "4a", 0, 0.0836, 0], ["Mg", "4a", 0.001, 0.2529, 0.5003], ["Zn", "4a", 0.0017, 0.4187, 0.0016], ["S", "4a", 0.3662, 0.4156, 0.1202], ["S", "4a", 0.3795, 0.2439, 0.6211], ["S", "4a", 0.3816, 0.0777, 0.1346]], "relaxed_in": "r²SCAN", "starting_structure": "a calculated one from the Alexandria database"}, "ground_state": {"method": "r²SCAN", "program": "our DFT code", "energy_above_hull_meV_per_atom": 31, "magnetic_order": "none"}, "notes_on_the_results": {"notes": ["Charges from +1 to −1 were calculated, in a supercell of 48 atoms whose images lie 10.4 Å apart. There, at one mean-value k-point, away from Γ, VASP relaxed eleven defect structures with PBEsol, and then, with r²SCAN, the best at each charge that the defect held. A relaxation stops, often at its first step in the second functional, once it is predicted to gain under 4 meV more in the first or 8 meV in the second, and that gain is counted. One that runs out of steps may have up to 50 meV left. The size correction (after Kumagai and Oba) uses a static permittivity of 7.0. Of two sites it is on the one that is lowest at a charge of −1, by 0.01 eV in PBEsol. Its other charges were started only there, and on another site its levels may differ.", "VASP then ran HSE06 on three of the defect's structures and on the perfect cell, with the atoms held. Those are the states that were stable in r²SCAN or might become so, and the hybrid hasn't tested any other charge. The valence-band top is the perfect cell's highest level, moved by r²SCAN's step from its k-point to the true top, and the gap of 4.1 eV is HSE06's by our DFT code.", "As the Fermi level rises through the gap, the defect's charge seems to go from +1 to −1. (+1/−1) isn't settled: at a charge of 0, the study in r²SCAN, with self-interaction taken out, traps its hole, and the hybrid binds it less than that study does, and by under 0.6 eV if at all, on a structure from that study. Whatever that state's energy, the charges +1 and −1 cross 0.64 eV above the valence-band top and 3.46 eV below the conduction-band bottom, so the acceptor level is at least that deep. The charge of +1 may not be stable at all, since the state at a charge of 0 may lie lower.", "Counting from the valence-band top, the study from r²SCAN's energies, in the same gap, has (+1/0) unsettled at 0.07 eV; (0/−1) at 1.02 eV. That study's energy at a charge of 0 isn't plain r²SCAN's, whose self-interaction tends to spread a carrier. The trapped hole's energy is taken from its orbital, as calculated in the same structure without that carrier.", "At a charge of −1, it has 4 S at 2.41 to 2.44 Å, where Mg had 4 S at 2.45 Å. At a charge of +1, it has 4 S at 2.31 to 2.45 Å, where Mg had 4 S at 2.45 Å, and lies 0.5 Å off the site, and 2 S atoms have moved 0.9 to 1.0 Å off their sites, and two S have formed a bond of 2.13 Å.", "With self-interaction taken out, the study in r²SCAN traps a hole 1.02 eV from the valence-band top, at a charge of 0. Methods can differ by half an eV or more on such a carrier, even on one structure.", "These further numbers aren't settled. A state at a charge of 0 isn't counted, since a carrier is bound less than in r²SCAN with its self-interaction taken out. If it is counted, then by HSE06's own states, at +1, 0 and −1, the metastable (0/−1) lies 0.51 eV above the valence-band top. The energy of so spread a hole depends on the cell. At its one k-point, the perfect crystal's highest filled level lies 0.05 eV below the valence-band top, and the hole gains up to 0.13 eV by exchange with itself.", "HSE06 often makes so wide a gap too narrow, by a few tenths of an eV or, in the widest, by over 2 eV, so levels may lie further from one edge or both than is given, and one just inside the true gap may be missed."]}, "run_times": {"this_property": ["Our DFT code, r²SCAN single point (12 atoms, 36 k-points): 10 s on 4 vCPUs (Intel Xeon Platinum 8488C).", "Our DFT code, HSE06 single point with band energies (12 atoms, 3×3×3 k-mesh, bands at 2 k-points): 57 s on 16 vCPUs (AMD EPYC).", "Our DFT code, r²SCAN single point with band energies (12 atoms, 80 k-points, bands at 4 k-points): 16 s on 4 vCPUs (Intel Xeon 6975P-C).", "Our DFT code, r²SCAN DFPT Γ-point phonons, permittivity and Born charges with their ground state (12 atoms, 36 k-points, further k-points of its own for the field's response): 44 s on 16 vCPUs (AMD EPYC).", "pydefect, finite-size charge corrections, 19 runs: 2 to 4 s each on 4 vCPUs (AMD EPYC), summing to 52 s.", "Its runs, timed or not, include those on the perfect crystal, and the semilocal search for the defect's structures."]}}